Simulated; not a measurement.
{"material": "amorphous SiO₂/largely crystalline HfO₂ with an oxide layer of 75% Ta and 25% B", "family": "dipole layers between amorphous silica and largely crystalline hafnia", "design": {"dopant": "Ta", "codopant": "B", "share": 25}, "added_cations_1e14_per_cm2": {"B": 1.81, "Ta": 5.44}, "method": "Learned potentials made this structure. NEP89 quenched the two films, and PET-MAD relaxed them, and then, with every mass set to 25 u, melted the middle of the stack at 5000 K, held it at 3200 K for 4.5 ps, cooled it to 1400 K in 9 ps and then to 100 K, and relaxed it. r²SCAN at 500 eV (PAW, Γ point, dipole correction) then relaxed it for up to 12 steps, towards 0.12 eV/Å. Atoms tagged 0 stayed where the potentials put them, and those tagged 2 moved as one body. The undoped stacks' and crystalline oxides' values were calculated beforehand in the DFT code, with the same PAW files. A threshold shift is the vacuum step of a blank, which is the same stack with a layer of HfO₂, less this stack's.", "check_against_measurements": "This method missed its check: for six elements, differences between mean shifts were 0.32 V off, where 0.25 was allowed and predicting no change gives 0.44. That supports a large change's direction, and not its size. The other quantities are unchecked.", "limits": "There is no silicon channel, gate metal or fixed charge, and the layer was put at the interface by hand. The potentials have no explicit long-range electrostatics. PET-MAD's energies favour large dipoles more than r²SCAN's do, so it probably exaggerates differences between layers. The slab's free faces can set its gap. The melt's height is fixed by an assumed volume for each oxide, which the added thickness mostly repeats.", "note": "This is one small glass. Its step scatters from glass to glass by 0.6 to 1.2 V, depending on the layer, so only the mean of many is a prediction. A state's shares are as the DFT code divides it among the atoms, and another division would give other shares.", "zero_of_the_shifts": "The blank only adds HfO₂ to HfO₂, which should shift nothing, yet its vacuum step lies 0.26 ± 0.05 V from that of the stack with no layer, for an unknown cause. So the zero of these shifts is unsure by about that much, and those from the blank were mostly more negative than the measured ones. This layer's mean shift is negative from the blank and positive from the stack with no layer, so the calculation doesn't show which way it moves a threshold.", "threshold_shift_of_all_cells_V": {"mean": -0.189, "standard_error": 0.071, "cells": 127, "mean_from_the_stack_with_no_layer": 0.075}, "r2SCAN": {"vacuum_step_hafnia_less_silica_eV": -1.739, "slab_gap_eV": 4.113, "highest_filled_state_shares": {"O": 0.95, "Si": 0.0, "Hf": 0.03, "Ta": 0.01, "B": 0.0}, "lowest_empty_state_shares": {"O": 0.32, "Si": 0.0, "Hf": 0.08, "Ta": 0.59, "B": 0.0}, "threshold_shift_V": 0.146, "largest_force_left_eV_per_angstrom": 0.072, "dopants": {"B": {"effective_coordination_number": 2.97, "oxygen_bond_angstrom": 1.376, "share_of_its_oxygens_on_Si": 0.0, "share_of_its_oxygens_on_Hf": 0.67}, "Ta": {"effective_coordination_number": 4.96, "oxygen_bond_angstrom": 1.945, "share_of_its_oxygens_on_Si": 0.08, "share_of_its_oxygens_on_Hf": 0.62}}, "Si_O_Si_bridges": 47, "oxygens_on_one_Si": 2, "O_O_bonds": 0}, "structure_from_the_learned_potentials": {"cell_angstrom": [10.5, 10.5, 30.0], "elements": "O O O Si O O Si O O Si Si Si O O Si Si O Si O Si O Si Si Si O O Si O Si O O O Si Si O O Si O O Si O O Si O O O O O O O O O O Si O Si Si O O Si O O O O O O O O Si O O O O O O O Hf Hf Hf Hf Hf Hf O Hf O Hf O O O O Hf O Hf O O O Hf O O Hf O O O O O O Hf Hf O O O O Hf Hf O O O O O O O O O O Hf O O O O O Hf Hf Hf Hf O Hf O Hf O O O O O Hf O Ta O Ta Ta O O O O O O O O O O O O O B Ta Ta O Ta O O B", "tags": "10010000100000111011110111110010001010000100001011110011000110000111010121122221211111121222112222112211111121212121211121222121221122221212122111111111111111111111111111", "positions_angstrom": [[1.236, 10.411, 13.005], [1.394, 6.51, 7.718], [8.62, 4.161, 5.461], [0.312, 6.707, 11.401], [8.257, 10.079, 9.0], [5.277, 7.773, 5.932], [3.845, 8.242, 6.5], [9.301, 0.424, 6.899], [5.404, 8.18, 10.488], [4.896, 7.31, 9.211], [1.675, 0.043, 9.086], [8.517, 4.153, 8.588], [9.757, 8.275, 7.632], [2.667, 0.768, 8.049], [8.373, 10.182, 10.628], [6.957, 2.44, 11.37], [3.99, 3.864, 18.513], [6.628, 7.547, 6.786], [4.094, 6.104, 10.005], [2.584, 0.179, 12.166], [4.026, 2.217, 10.185], [6.54, 7.873, 11.626], [4.367, 3.67, 6.503], [4.295, 8.236, 13.306], [9.894, 10.146, 11.186], [3.088, 1.685, 12.523], [8.196, 5.202, 11.444], [0.333, 8.0, 12.386], [2.022, 5.938, 6.335], [6.277, 7.185, 8.353], [7.775, 8.828, 11.278], [3.202, 4.806, 6.369], [3.911, 0.792, 7.038], [8.727, 9.536, 7.55], [6.514, 2.701, 9.812], [3.847, 7.892, 8.104], [10.429, 9.556, 12.611], [3.892, 2.138, 6.08], [4.679, 3.568, 8.092], [0.535, 7.675, 8.438], [0.061, 2.708, 6.629], [7.838, 3.689, 11.954], [7.195, 4.681, 6.131], [7.486, 8.92, 6.718], [1.434, 8.998, 8.682], [0.747, 5.16, 5.618], [9.386, 9.842, 13.834], [3.81, 9.864, 6.258], [10.491, 7.156, 9.875], [7.693, 0.999, 11.298], [5.902, 8.285, 13.054], [0.031, 2.449, 17.944], [7.202, 4.192, 7.669], [10.064, 4.243, 6.28], [7.039, 6.318, 11.728], [3.348, 5.797, 11.451], [5.148, 2.332, 9.021], [7.341, 6.294, 6.07], [0.371, 0.977, 8.885], [4.082, 2.694, 11.741], [2.268, 0.043, 10.583], [2.702, 7.331, 5.746], [9.688, 4.899, 7.731], [8.979, 2.593, 8.705], [5.714, 4.137, 5.653], [1.739, 5.946, 11.348], [3.691, 4.264, 11.876], [8.289, 5.052, 9.857], [9.943, 1.676, 7.753], [3.792, 6.847, 12.615], [5.21, 1.019, 8.034], [3.644, 9.547, 12.623], [9.923, 0.826, 24.539], [1.047, 10.266, 19.149], [8.188, 4.726, 19.07], [1.174, 3.219, 22.524], [2.926, 4.636, 23.005], [1.173, 1.973, 24.111], [8.179, 7.218, 24.114], [9.985, 5.795, 19.181], [6.426, 4.637, 23.004], [8.246, 3.217, 20.453], [3.382, 6.69, 17.227], [8.259, 8.425, 20.434], [9.638, 5.722, 11.951], [3.076, 0.14, 19.06], [6.444, 9.522, 20.834], [8.185, 8.467, 22.532], [0.607, 7.58, 18.529], [1.175, 5.746, 22.724], [9.926, 9.882, 23.017], [1.177, 8.468, 22.531], [1.148, 3.19, 20.412], [9.916, 7.17, 20.666], [9.929, 8.514, 24.494], [2.925, 8.516, 24.487], [8.175, 1.971, 24.109], [2.923, 3.269, 24.48], [2.148, 3.374, 16.296], [9.792, 8.239, 17.101], [9.924, 3.267, 24.485], [4.674, 0.498, 22.721], [9.879, 9.715, 20.91], [8.281, 9.596, 18.76], [2.609, 1.925, 20.038], [6.433, 4.659, 17.145], [4.928, 7.981, 20.462], [3.021, 5.727, 18.954], [4.677, 5.75, 22.716], [2.874, 7.225, 20.248], [6.422, 3.268, 24.475], [3.034, 4.379, 20.895], [2.923, 9.884, 23.014], [6.441, 0.318, 18.646], [2.93, 6.074, 24.533], [6.324, 3.867, 20.795], [8.177, 0.494, 22.725], [9.924, 4.471, 20.892], [10.15, 10.176, 16.825], [10.056, 1.979, 20.443], [2.924, 0.828, 24.536], [4.752, 9.128, 18.818], [1.172, 0.496, 22.726], [4.672, 3.224, 22.521], [6.424, 9.885, 23.013], [4.927, 1.088, 19.806], [6.426, 6.074, 24.532], [8.029, 8.897, 16.027], [8.18, 3.219, 22.523], [8.177, 5.747, 22.721], [9.705, 0.732, 18.818], [4.522, 2.98, 20.374], [4.673, 1.974, 24.105], [4.678, 7.22, 24.111], [9.925, 6.072, 24.537], [9.926, 4.634, 23.009], [6.815, 7.03, 20.3], [1.176, 7.219, 24.116], [6.259, 7.476, 17.013], [6.428, 8.516, 24.485], [2.923, 9.635, 20.875], [4.676, 8.472, 22.529], [6.422, 0.827, 24.534], [1.078, 8.561, 20.361], [0.29, 4.823, 14.927], [8.937, 0.385, 15.379], [2.742, 9.352, 17.326], [4.134, 8.354, 16.815], [6.986, 2.694, 16.257], [8.082, 1.115, 17.155], [10.351, 5.278, 17.107], [4.06, 8.267, 14.917], [8.505, 7.047, 18.241], [5.175, 3.015, 15.464], [8.628, 3.576, 16.16], [10.238, 1.758, 15.175], [5.889, 9.724, 16.706], [7.452, 1.454, 14.815], [1.248, 4.756, 19.114], [7.783, 1.473, 19.654], [5.012, 6.192, 19.186], [5.891, 2.108, 17.729], [6.796, 8.7, 16.547], [6.766, 5.976, 18.346], [3.877, 2.886, 16.841], [5.601, 2.421, 12.257], [0.109, 3.323, 16.223], [3.474, 1.205, 17.333], [10.43, 7.151, 15.613], [0.035, 5.814, 15.82]]}, "structure_after_r2SCAN": {"cell_angstrom": [10.5, 10.5, 30.0], "elements": "O O O Si O O Si O O Si Si Si O O Si Si O Si O Si O Si Si Si O O Si O Si O O O Si Si O O Si O O Si O O Si O O O O O O O O O O Si O Si Si O O Si O O O O O O O O Si O O O O O O O Hf Hf Hf Hf Hf Hf O Hf O Hf O O O O Hf O Hf O O O Hf O O Hf O O O O O O Hf Hf O O O O Hf Hf O O O O O O O O O O Hf O O O O O Hf Hf Hf Hf O Hf O Hf O O O O O Hf O Ta O Ta Ta O O O O O O O O O O O O O B Ta Ta O Ta O O B", "tags": "10010000100000111011110111110010001010000100001011110011000110000111010121122221211111121222112222112211111121212121211121222121221122221212122111111111111111111111111111", "positions_angstrom": [[1.234, 10.347, 12.983], [1.394, 6.51, 7.718], [8.62, 4.161, 5.461], [0.359, 6.6, 11.332], [8.257, 10.079, 9.0], [5.277, 7.773, 5.932], [3.845, 8.242, 6.5], [9.301, 0.424, 6.899], [5.395, 8.158, 10.5], [4.896, 7.31, 9.211], [1.675, 0.043, 9.086], [8.517, 4.153, 8.588], [9.757, 8.275, 7.632], [2.667, 0.768, 8.049], [8.4, 10.148, 10.621], [6.986, 2.403, 11.356], [3.79, 3.481, 18.247], [6.628, 7.547, 6.786], [4.121, 6.051, 9.938], [2.579, 0.162, 12.152], [4.032, 2.185, 10.181], [6.542, 7.846, 11.629], [4.367, 3.67, 6.503], [4.235, 8.175, 13.184], [9.938, 10.026, 11.116], [3.092, 1.658, 12.526], [8.203, 5.18, 11.445], [0.532, 7.903, 12.285], [2.022, 5.938, 6.335], [6.277, 7.185, 8.353], [7.751, 8.828, 11.29], [3.202, 4.806, 6.369], [3.911, 0.792, 7.038], [8.727, 9.536, 7.55], [6.521, 2.677, 9.81], [3.847, 7.892, 8.104], [10.501, 9.414, 12.516], [3.892, 2.138, 6.08], [4.679, 3.568, 8.092], [0.535, 7.675, 8.438], [0.061, 2.708, 6.629], [7.837, 3.669, 11.949], [7.195, 4.681, 6.131], [7.486, 8.92, 6.718], [1.434, 8.998, 8.682], [0.747, 5.16, 5.618], [9.374, 9.51, 13.684], [3.81, 9.864, 6.258], [10.48, 7.104, 9.843], [7.78, 0.995, 11.289], [5.856, 8.213, 13.05], [-0.138, 2.097, 17.748], [7.202, 4.192, 7.669], [10.064, 4.243, 6.28], [7.055, 6.301, 11.735], [3.349, 5.707, 11.351], [5.148, 2.332, 9.021], [7.341, 6.294, 6.07], [0.371, 0.977, 8.885], [4.111, 2.641, 11.738], [2.261, 0.052, 10.577], [2.702, 7.331, 5.746], [9.688, 4.899, 7.731], [8.979, 2.593, 8.705], [5.714, 4.137, 5.653], [1.736, 5.76, 11.213], [3.761, 4.219, 11.857], [8.277, 5.044, 9.858], [9.943, 1.676, 7.753], [3.726, 6.816, 12.47], [5.21, 1.019, 8.034], [3.662, 9.534, 12.543], [9.714, 0.4, 24.273], [0.846, 9.9, 18.954], [7.96, 4.364, 18.817], [0.965, 2.793, 22.257], [2.718, 4.21, 22.738], [0.965, 1.548, 23.845], [7.971, 6.792, 23.848], [9.771, 5.405, 18.913], [6.217, 4.212, 22.738], [8.037, 2.841, 20.194], [3.2, 6.326, 16.94], [8.048, 8.039, 20.17], [9.654, 5.69, 11.937], [2.874, -0.221, 18.824], [6.235, 9.13, 20.577], [7.976, 8.042, 22.266], [0.402, 7.204, 18.27], [0.967, 5.321, 22.458], [9.718, 9.457, 22.751], [0.968, 8.042, 22.265], [0.938, 2.807, 20.131], [9.706, 6.778, 20.393], [9.721, 8.089, 24.227], [2.716, 8.091, 24.221], [7.966, 1.546, 23.843], [2.714, 2.843, 24.213], [1.981, 2.992, 16.074], [9.6, 7.865, 16.844], [9.715, 2.842, 24.218], [4.466, 0.072, 22.454], [9.662, 9.314, 20.649], [8.076, 9.222, 18.504], [2.407, 1.55, 19.772], [6.25, 4.313, 16.846], [4.714, 7.586, 20.202], [2.823, 5.346, 18.646], [4.468, 5.325, 22.45], [2.675, 6.824, 19.963], [6.214, 2.842, 24.209], [2.824, 3.979, 20.632], [2.714, 9.459, 22.747], [6.249, -0.046, 18.402], [2.721, 5.648, 24.266], [6.116, 3.49, 20.543], [7.968, 0.069, 22.459], [9.715, 4.079, 20.62], [9.966, 9.812, 16.637], [9.845, 1.596, 20.221], [2.716, 0.402, 24.269], [4.569, 8.75, 18.565], [0.964, 0.07, 22.46], [4.464, 2.799, 22.254], [6.216, 9.46, 22.746], [4.728, 0.713, 19.555], [6.218, 5.649, 24.265], [7.844, 8.555, 15.775], [7.972, 2.793, 22.257], [7.969, 5.322, 22.454], [9.516, 0.353, 18.604], [4.318, 2.606, 20.11], [4.465, 1.548, 23.839], [4.469, 6.795, 23.844], [9.717, 5.647, 24.27], [9.718, 4.208, 22.742], [6.608, 6.647, 20.027], [0.968, 6.794, 23.849], [6.07, 7.145, 16.766], [6.219, 8.091, 24.218], [2.748, 9.214, 20.605], [4.467, 8.047, 22.262], [6.214, 0.402, 24.267], [0.879, 8.161, 20.092], [0.123, 4.44, 14.69], [8.775, 0.03, 15.177], [2.493, 8.955, 17.165], [3.93, 8.026, 16.637], [6.817, 2.328, 16.006], [7.887, 0.761, 16.92], [10.166, 4.922, 16.858], [3.865, 8.104, 14.757], [8.309, 6.674, 17.968], [5.009, 2.611, 15.197], [8.465, 3.194, 15.941], [10.087, 1.394, 14.977], [5.714, 9.398, 16.479], [7.325, 1.105, 14.56], [1.053, 4.401, 18.865], [7.581, 1.102, 19.407], [4.811, 5.797, 18.918], [5.704, 1.769, 17.482], [6.608, 8.371, 16.303], [6.56, 5.624, 18.058], [3.725, 2.484, 16.583], [5.628, 2.336, 12.239], [-0.044, 2.956, 15.997], [3.315, 0.801, 17.076], [10.232, 6.779, 15.347], [-0.148, 5.444, 15.566]]}, "run_times": ["melt and quench of 2 cells with the learned potential PET-MAD, 64 runs (170 atoms): 2,229 to 7,857 s each on 4 vCPUs (AMD EPYC, Intel Xeon).", "r²SCAN relaxation, 128 runs (170 atoms): 117 to 1,176 s each on 16 vCPUs (AMD EPYC, Intel Xeon).", "HSE06 single point, 4 runs (170 atoms): 427 to 1,407 s each on 16 vCPUs (AMD EPYC, Intel Xeon)."]}